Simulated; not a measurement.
{"formula": "Pb2U3Se8", "space_group": "C2/m", "property": "electric field gradients and quadrupole couplings", "method": {"name": "r²SCAN+rVV10", "program": "dft", "known_error": "In our tests on 74 crystals, none a known magnet or with a U, 83 quadrupole couplings lay typically 10% from the measured ones, but small ones can be far off, and in four salts with nearly degenerate d orbitals Fe's Mössbauer splittings were mostly 1.6 to 3 times too large."}, "notes": ["The gradients are for atoms at rest. Vzz is the tensor's principal value of largest size. A site's number counts its element's sites in the structure's order.", "Spin–orbit coupling is left out, which can move the gradients at and beside Pb and U. In our tests it moved some heavy elements' by next to nothing, and Bi's in Bi₂Se₃ by over half.", "We haven't compared a gradient at Pb with measurement, so the known error doesn't cover it.", "The gradients are those of the magnetic state, whose order, uneven filling of the orbitals or slight distortion can give a site a gradient or an asymmetry that the structure's symmetry forbids. Where it makes a site's atoms differ, the largest is given.", "The remaining notes are on the crystal's structure and ground state.", "A partly filled 5f shell has several states in r²SCAN, and a calculation can end in one that is up to 0.1 eV per atom above the lowest, with another gap and another ranking of the magnetic orders.", "The ground state's moments on uranium are the spins alone, without the orbital moments that spin–orbit coupling brings. The real moments on uranium, and their order, may be quite different, or they may vanish.", "r²SCAN puts the filled 5f levels of uranium too high and the empty ones too low, which can close a gap, and then makes its magnetic order unreliable.", "r²SCAN+rVV10 can give a metal moments that are too large, or that the real one lacks, and can choose the wrong order."], "caution": "Some of these results are doubtful; see the notes after them.", "values": {"sites": {"Pb": {"Vzz_1e21_V_per_m2": 12.8, "asymmetry": 0.67, "Vzz_axis": "at 88° to its shortest bond (to Se)"}, "U1": {"Vzz_1e21_V_per_m2": null}, "U2": {"Vzz_1e21_V_per_m2": null}, "Se1": {"Vzz_1e21_V_per_m2": 5.74, "asymmetry": 0.59}, "Se2": {"Vzz_1e21_V_per_m2": 5.5, "asymmetry": 0.31}, "Se3": {"Vzz_1e21_V_per_m2": 6.6, "asymmetry": 0.74}}}, "structure": {"cell": {"a": 14.704, "b": 8.303, "c": 7.192, "beta": 108.67}, "sites": [["Pb", "4i", 0.2577, 0, 0.8345], ["U", "2a", 0, 0, 0], ["U", "4h", 0, 0.2586, 0.5], ["Se", "4i", 0.1098, 0, 0.4086], ["Se", "4i", 0.3858, 0, 0.5685], ["Se", "8j", 0.1141, 0.237, 0.8991]], "relaxed_in": "r²SCAN+rVV10", "starting_structure": "a calculated one from the Alexandria database"}, "ground_state": {"method": "r²SCAN+rVV10", "program": "dft", "energy_above_hull_meV_per_atom": 88, "magnetic_order": "ferromagnetic", "kind_of_order_is_decided_in_this_method": false}, "notes_on_the_results": {"notes": ["In 10²¹ V/m², Vzz comes out as −5.38 (asymmetry 0.38) at U1 and +8.63 (asymmetry 0.81) at U2. That isn't given as a value, since the f shell may be partly filled, and this calculation can't be relied on for which of its orbitals are filled.", "By Löwdin's projections, Pb's p orbital along the axis of Vzz holds 0.46 electrons, and the two across it 0.51 each on average. These counts move charge from anions to cations, so they compare only between sites with like neighbours, and to about 0.03 electron. In our tests an imbalance of under 0.2 electron followed the gradient poorly.", "At Se1, Se2 and Se3, a coarser mesh of k-points may change the gradient by up to a quarter, or by 0.04 × 10²¹ V/m² where it is small.", "Where the asymmetry is near 1, Vzz's sign and axis say little.", "The remaining notes are on the crystal's structure and ground state.", "The magnetic order is undecided, since the lowest states are too close to rank with confidence."]}, "run_times": {"this_property": ["r²SCAN+rVV10 single point with electric field gradients, 2 runs (13 atoms, spin-polarised): 12 min (512 k-points) and 16 min (216 k-points) on 16 vCPUs (Intel Xeon).", "r²SCAN+rVV10 single point (13 atoms, 288 k-points, spin-polarised): 9.7 min on 32 vCPUs (Intel Xeon).", "Together these used 13 vCPU-hours."]}}